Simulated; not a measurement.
{"formula": "Au3Zn2Sn2", "space_group": "C2/m", "property": "optical response and colour of a metal", "method": {"name": "r²SCAN", "program": "dft", "known_error": "In our tests on 21 metals, its reflectance near 633 nm missed the measured one by 4 percentage points in the median, but by 19 to 28 in copper, TiN and AuAl₂, and in an earlier test by 38 in VN."}, "notes": ["The spectrum is that of independent particles, without local fields or spin–orbit coupling. The free electrons' damping isn't calculated, but taken as 0.1 eV. The transitions between bands are smeared by 0.1 eV, and their lifetimes, which would smooth peaks and dips, are left out.", "A reflectance is a flat surface's at normal incidence, and the colour is that of its mirror reflection in daylight. They and ε are means over polarisations. The film is free-standing and has that mean ε, and the sunlight is AM1.5G. The sphere is far smaller than the wavelength, and a value for a range is a mean over photon energy.", "r²SCAN puts the filled d bands of Au too high, so any transitions from them begin too low, in a true metal by some tenths of an eV.", "The lowest plasmon is taken as the first energy at which ε₁ rises through zero with an ε₂ under 2, or under 5 if that zero is sharp. The strongest peak of energy loss can lie far higher. Over 8 eV ε₁ often grazes zero, so the plasmon can be many eV wide, and another zero could have counted. Its energy hasn't been tested against measurement."], "caution": "The crystal's structure or ground state is in some doubt; see the notes after the results.", "values": {"unscreened_plasma_energy_of_free_electrons_eV": 6.9, "least_unscreened_plasma_energy_over_polarisations_eV": 5.84, "polarisation_of_plasmon_and_onset": "in the direction in which the crystal conducts best", "lowest_plasmon_eV": 12.24, "interband_onset_eV": null, "reflectance_percent": {"450 nm": 69, "550 nm": 69, "633 nm": 73, "650 nm": 75}, "permittivity_at_633_nm": {"ε1": -16, "ε2": 18}, "interband_ε2": {"0.5 eV": 73, "0.75 eV": 62, "1 eV": 56, "1.25 eV": 36, "1.5 eV": 32, "2 eV": 18, "3 eV": 10, "5 eV": 3.6}, "plasmonic_quality_−ε1/ε2_at_633_nm": 0.88, "colour_CIELAB": {"L*": 87, "a*": 3, "b*": 0, "C*": 3}, "sunlight_absorbed_by_an_opaque_piece_percent": 24, "daylight_through_a_10_nm_film_percent": 21, "width_of_hyperbolic_range_eV": 0.0, "absorption_of_a_small_sphere_in_water_um2_per_um3": {"400 to 700 nm": 13, "700 to 1350 nm": 2.4}, "mean_interband_ε2_from_800_to_2500_nm": 50}, "structure": {"cell": {"a": 7.456, "b": 4.321, "c": 10.168, "beta": 119.39}, "sites": [["Au", "2a", 0, 0, 0], ["Au", "4i", 0.1873, 0, 0.7841], ["Zn", "4i", 0.4075, 0, 0.1097], ["Sn", "4i", 0.2469, 0, 0.3653]], "relaxed_in": "r²SCAN", "starting_structure": "a calculated one from the Alexandria database"}, "ground_state": {"method": "r²SCAN", "program": "dft", "energy_above_hull_meV_per_atom": 61, "magnetic_order": "none"}, "notes_on_the_results": {"notes": ["The free electrons' plasma energy is 6.90 eV (7.4 along a, 7.4 along b and 5.8 perpendicular to the ab plane). The plasmon is given for light polarised in the direction in which the crystal conducts best. With the transitions between bands, the lowest plasmon lies at 12.24 eV, where that polarisation's ε₁ rises through zero and ε₂, with the free electrons' part, is 1.1.", "For light polarised in the direction in which the crystal conducts best, the ε₂ of the transitions between bands is already over 1 at 0.3 eV, the lowest energy that is looked at, so no onset is given. A clear window, in which it stays under 1 just above the plasmon, is looked for only where the plasmon lies under 5 eV.", "At 633 nm, depending on the polarisation, the reflectance runs from 70 to 75%, a contrast of 6 points by the unrounded values.", "The absorption of a small sphere of it in water has no strong, clear peak between 0.5 and 5 eV, but rises to 148 μm² per μm³ by 5 eV. The sphere's plasmon needs ε₁ near −3.5 and a small ε₂.", "The remaining notes are on the crystal's structure and ground state.", "The crystal's relaxation moved far from the starting structure.", "The crystal's structure is within 0.1 Å of space group R-3m."]}, "run_times": {"this_property": ["r²SCAN single point with independent-particle optics (7 atoms, 400 k-points, 100-point k-mesh for the optics, 99 bands, k·p interpolation between the k-points): 2.3 min on 4 vCPUs (AMD EPYC)."]}}